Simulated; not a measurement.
{"formula": "Tl2MgSiS4", "space_group": "I-42m", "property": "relaxed structure and formation energy", "method": {"name": "r²SCAN", "program": "our DFT code", "known_error": "On compounds other than oxides and halides in our tests, it missed measured formation enthalpies by 0.06 eV per atom and volumes by 1.6% on average. Its competing phases and elements may have used any of our builds. Put on one zero, their energies agreed within 0.13 meV per atom in nine of ten, but about one magnetic run in fifty ended in another state."}, "notes": ["A learned potential took the relaxation's first steps, and DFT finished it. No distortion of lower symmetry was looked for, except any that an order of spins or orbitals brings, so the crystal may be unstable against one.", "The values with spin–orbit coupling rest on a further run, with no atom moved. All the others leave it out. In our tests on six compounds, our DFT code and VASP differed by 0.01 eV per atom on average in the coupling's effect on the formation energy.", "The hull is built from a list of measured and predicted phases of these elements, in the same method. Most of those were relaxed by a learned potential and then loosely by DFT, which in a few left the potential's cell as it was.", "Without spin–orbit coupling, which lowers free atoms of Tl, Pb, Bi and Po, the cohesive energy is too high.", "Our list of phases has no other structure of this formula, so none was compared.", "With spin–orbit coupling a gap in r²SCAN is usually too narrow, so it needn't be nearer the real one than the gap without."], "caution": "Some of these results are doubtful; see the notes after them.", "structure": {"cell": {"a": 7.847, "c": 6.293}, "sites": [["Tl", "4c", 0, 0.5, 0], ["Mg", "2a", 0, 0, 0], ["Si", "2b", 0, 0, 0.5], ["S", "8i", 0.152, 0.152, 0.2889]], "relaxed_in": "r²SCAN", "before_relaxation": {"source": "a calculated one from the Alexandria database", "space_group": "I-42m", "cell": {"a": 7.905, "c": 6.342}, "sites": [["Tl", "4c", 0, 0.5, 0], ["Mg", "2a", 0, 0, 0], ["Si", "2b", 0, 0, 0.5], ["S", "8i", 0.1517, 0.1517, 0.2892]]}}, "values": {"formation_energy_eV_per_atom": -0.911, "energy_above_hull_meV_per_atom": 35, "cohesive_energy_eV_per_atom": 3.71, "band_gap_eV": 1.19, "gap_is_direct": false, "least_direct_gap_eV": 1.29, "density_g_per_cm3": 5.05, "volume_Å3_per_atom": 24.22, "magnetic_order": "none", "formation_energy_with_spin_orbit_eV_per_atom": -0.873, "band_gap_with_spin_orbit_eV": 0.97, "least_direct_gap_with_spin_orbit_eV": 1.07, "dimensions_of_bonding": 3, "is_polar": false, "nearest_neighbours_Å": {"Si–S": 2.15, "Mg–S": 2.48, "Tl–Tl": 3.15}, "neighbours": {"Tl": "2 Tl at 3.15 Å and 4 S at 3.26 Å [TlS₄, with angles of 66, 132 and 137°; 4 more S at 3.49 Å]", "Mg": "4 S at 2.48 Å [MgS₄, with angles of 86 and 123°]", "Si": "4 S at 2.15 Å [SiS₄ tetrahedron, angles 104 to 113°]", "S": "1 Si at 2.15 Å, 1 Mg at 2.48 Å and 2 Tl at 3.26 Å"}, "shortest_distances_of_other_pairs_Å": {"Mg–Si": 3.15, "Tl–Mg": 3.92, "Tl–Si": 3.92}, "lowest_mixture_of_other_formulas": [{"formula": "Tl2SiS3", "space_group": "P-1", "share_of_atoms": 0.75, "formation_energy_eV_per_atom": -0.702, "structure_is_from": "the Materials Project"}, {"formula": "MgS", "space_group": "Fm-3m", "share_of_atoms": 0.25, "formation_energy_eV_per_atom": -1.677, "structure_is_from": "the Materials Project"}], "energy_above_that_mixture_meV_per_atom": 35}, "notes_on_the_results": {"notes": ["Through its 4 S, Tl shares edges with 2 Si, and corners with 4 Tl (Tl–S–Tl 117°) and 4 Mg. Through its 4 S, Mg shares edges with 2 Si, and corners with 8 Tl. Through its 4 S, Si shares edges with 4 Tl and 2 Mg.", "The formation energy is relative to hcp Tl, hcp Mg, diamond Si and orthorhombic S₈.", "No moments survive from a start with parallel spins.", "The band gap is indirect, from a point near k = (0, 0, 0.62) to the zone-boundary point k = (1, 0, 0). The least direct gap lies at the zone-boundary point k = (1, 0, 0). Here k is in the reciprocal axes of the conventional cell.", "Without spin–orbit coupling, a narrow gap in r²SCAN of a compound of Sb, Te, Hg or Tl can be too wide as well as too narrow."]}, "run_times": {"relaxation_and_ground_state": ["The learned potential PET-MAD, first guess at the structure, which DFT may not use (8 atoms): 11 s on 4 vCPUs (AMD EPYC).", "Our DFT code, r²SCAN single point, 2 runs (8 atoms): 6 s (32 k-points) and 10 s (45 k-points, spin-polarised) on 4 vCPUs (Intel Xeon).", "Our DFT code, r²SCAN relaxation, 2 runs (8 atoms): 14 s (45 k-points, 6 steps) and 22 s (192 k-points, 5 steps) on 4 vCPUs (Intel Xeon).", "Our DFT code, r²SCAN single point with band energies, 3 runs (8 atoms, 45 k-points): from 8 s (bands at 37 k-points) to 10 s (bands at 23 k-points) on 4 vCPUs (Intel Xeon), summing to 27 s.", "Our DFT code, r²SCAN+SOC single point with band energies (8 atoms, 32 k-points, bands at 10 k-points): 13 s on 4 vCPUs (Intel Xeon).", "Our DFT code, r²SCAN+SOC single point with band energies (8 atoms, 32 k-points, with a search for the band edges over many further k-points): 10 s on 16 vCPUs (Intel Xeon).", "Together these used 9.5 vCPU-minutes."]}}